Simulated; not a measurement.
{"formula": "Ba6Zn7F26", "space_group": "C2/m", "property": "Bader charges", "method": {"name": "r²SCAN, with Bader's analysis of the density", "program": "our DFT code", "known_error": "In our tests on over 100 crystals, our DFT code's and VASP's mean charges of an element differed by 0.01 e in the median, and by about 0.3 e at most, in perchlorates, where our DFT code's match a calculation with all the electrons."}, "notes": ["A Bader charge is not an oxidation state: in a salt it's usually smaller, and in an alloy it also counts how the atoms share the space.", "Our own script averages the atoms' charges, and gives any maximum of the density on a bond between two like atoms of a non-metal or metalloid to those atoms.", "The remaining notes are on the crystal's structure and ground state.", "The gap of a halide in r²SCAN is typically 25 to 35% too narrow, by our tests."], "structure": {"cell": {"a": 19.324, "b": 5.913, "c": 12.292, "beta": 128.49}, "sites": [["Ba", "4i", 0.1415, 0, 0.4029], ["Ba", "4i", 0.1582, 0, 0.8991], ["Ba", "4i", 0.3542, 0, 0.8469], ["Zn", "2a", 0, 0, 0], ["Zn", "4h", 0, 0.2436, 0.5], ["Zn", "4i", 0.278, 0, 0.2896], ["Zn", "4i", 0.4842, 0, 0.2199], ["F", "4i", 0.0921, 0, 0.5773], ["F", "4i", 0.1276, 0, 0.1588], ["F", "4i", 0.3553, 0, 0.08], ["F", "4i", 0.388, 0, 0.6704], ["F", "4i", 0.4109, 0, 0.4222], ["F", "8j", 0.0131, 0.2332, 0.6767], ["F", "8j", 0.0203, 0.2496, 0.9087], ["F", "8j", 0.2429, 0.2625, 0.6184], ["F", "8j", 0.2453, 0.2695, 0.8491]], "relaxed_in": "r²SCAN", "starting_structure": "a measured one from the Crystallography Open Database"}, "values": {"mean_charges_e": {"Ba": 1.74, "Zn": 1.5, "F": -0.81}, "mean_basin_volumes_Å3": {"Ba": 23.1, "Zn": 8.5, "F": 13.5}}, "ground_state": {"method": "r²SCAN", "program": "our DFT code", "energy_above_hull_meV_per_atom": 0, "magnetic_order": "none"}, "run_times": {"this_property": ["Our DFT code, r²SCAN single point with Bader charges (39 atoms, 81 k-points): 20 s on 16 vCPUs (AMD EPYC)."]}}